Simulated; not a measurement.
{"formula": "FePd", "space_group": "Pmma", "property": "band gap", "method": {"name": "HSE06, without phonons or spin–orbit coupling", "program": "dft", "known_error": "In our tests HSE06 closed several narrow gaps, of up to 0.3 eV, and an optical one of 0.75 eV. A zero can also be false where the real crystal has a lower symmetry."}, "notes": ["The remaining notes are on the crystal's structure and ground state.", "r²SCAN puts the magnetic metals Cr, Fe and Co too low in energy beside many of their compounds, so one that has been made can seem unstable, most of all where that element is among its competing phases.", "r²SCAN can give a metal moments that are too large, or that the real one lacks, and can choose the wrong order."], "caution": "The crystal's structure or ground state is in some doubt; see the notes after the results.", "structure": {"cell": {"a": 4.454, "b": 2.684, "c": 4.614}, "sites": [["Fe", "2e", 0.25, 0, 0.1856], ["Pd", "2f", 0.25, 0.5, 0.6884]], "relaxed_in": "r²SCAN", "starting_structure": "a calculated one from the Alexandria database"}, "values": {"band_gap_eV": 0.0}, "ground_state": {"method": "r²SCAN", "program": "dft", "energy_above_hull_meV_per_atom": 44, "band_gap_eV": 0.0, "magnetic_order": "ferromagnetic"}, "notes_on_the_results": {"notes": ["Neither spin has a gap at the Fermi level in HSE06.", "The remaining notes are on the crystal's structure and ground state.", "Another structure of this formula, one from the Materials Project in space group P4/mmm, lies 37 meV per atom below the crystal."]}, "run_times": {"this_property": ["HSE06 single point with band energies (4 atoms, 250 k-points, bands at 17 k-points, spin-polarised): 5.5 min on 16 vCPUs (AMD EPYC).", "HSE06 single point, with its SCF unconverged, 2 runs (4 atoms, 250 k-points, spin-polarised): 32 to 64 s each on 16 vCPUs (AMD EPYC).", "Together these used 1.9 vCPU-hours."]}}